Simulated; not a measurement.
{"formula": "YSb", "space_group": "Fm-3m", "property": "the elastic constants, and the bulk, shear and Young's moduli, in HSE06+D3", "method": {"name": "small strains in HSE06, starting from the crystal as relaxed in HSE06+D3", "program": "dft", "run_in": "HSE06+D3", "as_run": ["The DFT code strained the relaxed crystal in HSE06+D3. Its stresses are corrected for a coarse k-mesh by runs of r²SCAN+rVV10. r²SCAN has next to no gap there, so that correction is rough."], "in_general": "The crystal is relaxed in HSE06, with D3 dispersion if its ground state is in HSE06+D3 or has layers, chains or molecules, and strained slightly along each independent direction, in its magnetic order. Each cell's atoms are relaxed on a coarse k-mesh, and r²SCAN's change of stress on a fine one corrects for that, except in magnetic, correlated or nearly gapless insulators. The moduli are Hill's means at 0 K. The DFT code relaxes the crystal and each strained cell's atoms, and gives the stresses. Our own scripts combine them and fit the constants."}, "caution": "Some of these results are doubtful; see the notes after them.", "structure": {"cell": {"a": 6.084}, "sites": [["Y", "4a", 0, 0, 0], ["Sb", "4b", 0.5, 0.5, 0.5]], "relaxed_in": "HSE06+D3", "starting_structure": "a measured one from the Crystallography Open Database"}, "values": {"bulk_modulus_in_HSE06+D3_in_GPa": 70, "shear_modulus_in_HSE06+D3_in_GPa": 44, "Young's_modulus_in_HSE06+D3_in_GPa": 109}, "notes_on_the_results": {"notes": ["The DFT code strained the relaxed crystal in HSE06+D3. Its stresses are corrected for a coarse k-mesh by runs of r²SCAN+rVV10. r²SCAN has next to no gap there, so that correction is rough.", "Elastic constants in GPa (atoms relaxed under strains of about 2%): C₁₁ = 183, C₁₂ = 14.3, C₄₄ = 27.6.", "A polycrystal, by Hill's mean: bulk modulus 70.5 GPa, shear modulus 44.1 GPa, Young's modulus 109 GPa, Poisson's ratio 0.24.", "With 1,000 k-points on the coarse mesh in place of 729, the bulk and shear moduli are 70.5 and 44.1 GPa, and single strains' stiffnesses move by up to 1%.", "Held at the hybrid's lattice and not its own, and with its atoms relaxed, r²SCAN+rVV10 gives a bulk modulus of 79.4 GPa and a shear modulus of 44.8 GPa."], "on_the_method": {"caveats": ["With 1,000 k-points on the coarse mesh in place of 729, the bulk and shear moduli are 70.5 and 44.1 GPa, and single strains' stiffnesses move by up to 1%."]}}, "run_times": {"this_calculation": ["r²SCAN+rVV10 relaxation in a fixed cell for the elastic constants (2 atoms, 19×19×19 k-mesh, 1 step): 6 s on 4 vCPUs (AMD EPYC).", "r²SCAN+rVV10 relaxation in a fixed cell for the elastic constants, 2 runs (2 atoms, 19×19×19 k-mesh, 1 step): 8 s each on 16 vCPUs (AMD EPYC).", "HSE06+D3 relaxation in a fixed cell for the elastic constants, 2 runs (2 atoms, 9×9×9 k-mesh, 1 step): 29 to 42 s each on 16 vCPUs (AMD EPYC).", "r²SCAN+rVV10 single point for the elastic constants, 6 runs (2 atoms): from 4 s (9×9×9 k-mesh) to 37 s (19×19×19 k-mesh) on 4 vCPUs, summing to 74 s.", "HSE06+D3 single point for the elastic constants, 2 runs (2 atoms, 10×10×10 k-mesh): 34 to 77 s each on 16 vCPUs.", "Together these used 58 vCPU-minutes."]}}